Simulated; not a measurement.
{"reaction": "[Sn(NH₃)₄]²⁺ + NH₃ ⇌ [Sn(NH₃)₅]²⁺", "what": "Binding of NH₃, to give Sn(II) with 5 × ammonia, at a net charge of +2", "ligand": {"name": "ammonia", "as_a_neutral_molecule": "NH₃", "SMILES_without_its_movable_protons,_and_with_its_donors_numbered": "[NH3:1]"}, "about": "An equilibrium in water at 25 °C and infinite dilution, of the sort that decides what wet etches, cleans and polishes dissolve and keep in solution. A complex here has one central atom, and is given in its lowest form found, with whatever number of bound waters that has. Ions and ligands are crossed to fill series, so many of these species would really precipitate, polymerise or react further, or form too slowly to be seen, and none of that is considered.", "series": ["Binding of NH₃, to give M(II) with 5 × ammonia, at a net charge of +2", "Binding of L, with a charge of 0, to give Sn(II) with 5 × L, at a net charge of +2", "Binding of NH₃, to give Sn(II) with n × ammonia, at a net charge of +2"], "method": {"solvent": "There are two models of the water, both inside a continuum. The fuller one gives each solute 12 explicit outer waters, beyond any that are bound to its centre. The other has no outer waters. The continuum has no hydrogen bonds, and hydrates small or highly charged ions too weakly, so without outer waters a reaction that neutralises charge is often too favourable by many powers of ten.", "structures": "The learned potential OrbMol-v2, with a cheap continuum and corrections from DFT, searched the number of bound waters, the donors, the protons' places, the shape and the conformation. The lowest forms were then relaxed in B3LYP-D4 by PySCF, in C-PCM water with SMD's radii, with def2-SVP on H to F, def2-TZVP on heavier atoms (less the main groups' f functions), and diffuse functions on N, chalcogens and halogens. They were ranked by their free energy in ωB97M-V, the main method, less 8 kJ/mol for each bound water, which is our estimate of its gain from outer waters. The lowest was given outer waters, as were any close second and any likely form with one or two more bound waters, which may last only among outer ones. The lowest of those was then taken, by that method and the potential's vibrations, or by DFT's own where those were in doubt. It's used in every method. The model with no outer waters uses the form from which that cluster was begun, which needn't be its own lowest. Except under its clusters, a species is described below as it is with no outer waters.", "outer_waters": "The learned potential searched about 250 arrangements of the outer waters on that form, and B3LYP-D4 relaxed the whole of the likeliest cluster in which the solute keeps its protons and ligands. Its vibrations are from one-sided differences of DFT's forces, less the potential's estimate of their anharmonic error. A solute X has the chemical potential of X(H₂O)₁₂, less that of (H₂O)₁₂ at a twelfth of the liquid's concentration. One minimum so stands for the liquid's many arrangements. Bound waters may come off as it relaxes, which leaves more than 12 outer ones, and those further ones are subtracted at water's own chemical potential. The solute's conformation isn't searched again among the waters, so it may keep an inner hydrogen bond that they would really open. A free ligand, or an ion with only water's ligands, usually has the mean of two or three independent searches. Any CCSD(T) value with outer waters is ωB97M-V's, plus what CCSD(T) changes in the reaction without them, in which each proton is for this counted as H₃O⁺ less H₂O. There is none if a species has another form among the waters.", "free_energies": "All methods share the terms for nuclear motion: a rigid rotor with B3LYP-D4's unscaled harmonic vibrations, from differences of its forces, with Grimme's free-rotor entropy for modes under about 100 cm⁻¹. Small imaginary wavenumbers, which waters' nearly free turns often give, count as real. The terms include the spin's multiplicity and the symmetry number, which for a complex and its clusters is that of its donors on the nearest ideal polyhedron, halved if it's chiral and its ligand isn't. A linear complex has the whole molecule's, if that is larger. Other forms, conformers and orbital degeneracy aren't counted. Solutes are at 1 mol/L, and water is the pure liquid.", "energies": "Final energies are single points by PySCF, in the def2-TZVPD basis with density fitting, in SMD's continuum of water at 25 °C, with SMD18's radii for Br and I and at least 2 Å for each metal. Elements past Kr have def2's scalar-relativistic core potentials, and there is no other relativity, no spin–orbit coupling and no counterpoise correction. The second continuum is C-PCM, with 1.2 times the van der Waals radii (1.32 Å for H, and at least 2.4 Å for metals) and no surface tensions. The values in a vacuum are on the same structures. There most ions with two or more negative charges don't bind their last electrons, which only the basis holds in. CCSD(T) is a composite estimate of its basis limit in a vacuum, with ωB97M-V's solvation energy added: Hartree–Fock in quadruple zeta, MP2's correlation extrapolated from triple and quadruple zeta (both by PySCF), and Psi4's DLPNO-CCSD(T) less its local MP2 in triple zeta, with its normal cut-offs, but for a tight one on pairs and looser ones on triples. The bases are jun-cc-pV(n+d)Z for H, B to F and Al to Cl, cc-pwCVnZ for the d block, and aug-cc-pwCVnZ less its highest diffuse shell for the heavier p block, with core potentials from Cu on. The d block's outer cores and the heavier p block's d shells are correlated, and other cores are frozen. On 14 small reactions of ours, the local approximation was 0.014 eV (0.6% of their mean size) from canonical CCSD(T) on average, and at most 0.04 eV (3%), and bound every complex a little too weakly.", "water": "With outer waters, a water molecule's chemical potential is the step from (H₂O)₁₂ to (H₂O)₁₃, by the means of about 16 searches of each. Without them, it's that of one molecule in the continuum, at 55.34 mol/L.", "properties": "Charges, spins and Wiberg's bond orders are of ωB97M-V's orbitals in SMD, in intrinsic atomic orbitals that are built on the free atoms' Hartree–Fock orbitals. The frontier levels are that calculation's too, where the lowest empty one is often a diffuse state, and the dipole is about the centre of mass.", "tests": "Of 464 species that were searched again with twice the starts, 13 came out over 14 kJ/mol lower with outer waters, which is 2.5 powers of ten in a constant, and 13 as much higher. The largest fall was 25 kJ/mol. Of 925 searches of outer waters on ions that had several, 1 ended over 25 kJ/mol above their middle one, or the lower of two. Such a stray is left out, but wouldn't be noticed in a complex with a ligand, which nearly always has only one. In 189 reactions with no outer waters, ωB97M-V/def2-QZVPPD was 2.9 kJ/mol from the main method on average (4.2% of their free energies' mean size). In 189 reactions with no outer waters, ωB97M-V by Psi4 was 0.9 kJ/mol from the main method on average (1.3% of their free energies' mean size).", "runs": "The runs below include those on rival forms, whose warnings needn't apply to the forms that are used."}, "results": [{"model": "with 12 outer waters", "equation": "[Sn(NH₃)₄]²⁺ + NH₃ ⇌ [Sn(NH₃)₅]²⁺", "known_error": "Against 553 binding constants that were measured, or follow from measured constants, ωB97M-V's values with 12 outer waters were 2.5 powers of ten off on average (50% of their mean size), with a mean error of +1.8. The other methods' average misses were: PBE0-D3(BJ) 3.3, r²SCAN-D4 2.9, CCSD(T) 2.5 (on 131). Between like-charged cases that differ only in the ion or the ligand, the 2741 changes were off by 67% of their measured mean size, and 92% of the 1754 of a power of ten or more had the right sign. Within one oxidation state, the 2708 changes were off by 67% of their measured mean size, and 92% of the 1736 of a power of ten or more had the right sign. The check of ωB97M-V, whose marks were 2 powers of ten, 50% and 85%, was missed. For the 270 with a ligand that we class, like this one, as binding by one donor, the mean error was +0.3, with a standard deviation of 1.9. For the 78 with this case's charges, the mean error was +2.4, with a standard deviation of 1.8. For the 15 with this ion, the mean error was +0.1, with a standard deviation of 3.9. For the 23 with this ligand, the mean error was +1.3, with a standard deviation of 1.1.", "scatter": "Independent searches of one solute's outer waters scatter by about 6 kJ/mol, which here is a standard deviation of about 1.5 in the value.", "log₁₀ K of binding": {"ωB97M-V": 0.8, "PBE0-D3(BJ)": 0.7, "r²SCAN-D4": 1.8, "CCSD(T)": 0.1}, "agreement": "The 4 methods agree in sign, and span 1.7. They share the structures and the model of the water, whose errors aren't in that spread."}, {"model": "with no outer waters", "equation": "[Sn(NH₃)₄]²⁺ + NH₃ ⇌ [Sn(NH₃)₅]²⁺", "known_error": "Against 553 binding constants that were measured, or follow from measured constants, ωB97M-V's values with no outer waters were 9.3 powers of ten off on average (185% of their mean size), with a mean error of +9.3. The other methods' average misses were: PBE0-D3(BJ) 10.0, r²SCAN-D4 10.1, LC-ωPBE-D3(BJ) 10.4, CCSD(T) 9.1 (on 188). Between like-charged cases that differ only in the ion or the ligand, the 2741 changes were off by 121% of their measured mean size, and 93% of the 1754 of a power of ten or more had the right sign. Within one oxidation state, the 2708 changes were off by 120% of their measured mean size, and 93% of the 1736 of a power of ten or more had the right sign. The check of ωB97M-V, whose marks were 2 powers of ten, 50% and 85%, was missed. For the 270 with a ligand that we class, like this one, as binding by one donor, the mean error was +6.9, with a standard deviation of 5.1. For the 78 with this case's charges, the mean error was +4.3, with a standard deviation of 3.5. For the 15 with this ion, the mean error was +10.8, with a standard deviation of 7.8. For the 23 with this ligand, the mean error was +3.0, with a standard deviation of 1.5.", "log₁₀ K of binding": {"ωB97M-V": -2.4, "PBE0-D3(BJ)": -1.9, "r²SCAN-D4": -1.9, "LC-ωPBE-D3(BJ)": -2.7, "CCSD(T)": -3.2}, "agreement": "The 5 methods agree in sign, and span 1.3, or 54% of ωB97M-V's value. They share the structures and the model of the water, whose errors aren't in that spread.", "in_another_continuum": {"ωB97M-V in C-PCM": -1.2}}], "free_energy's_parts_kJ_per_mol": {"ωB97M-V energy in a vacuum": -92.9, "ωB97M-V SMD solvation": 73.5, "B3LYP-D4 nuclear motion, with spin and symmetry": 33.1, "total with no outer waters": 13.7, "ωB97M-V change to the model with outer waters": -18.4, "total with 12 outer waters": -4.7}, "second_search": {"about": "The species were searched again, with twice the starts and other random numbers, and their outer waters once more. The record's other values are the first search's.", "equation": "[Sn(NH₃)₄]²⁺ + NH₃ ⇌ [Sn(NH₃)₅]²⁺", "ωB97M-V's log₁₀ K of binding": {"with 12 outer waters": -1.0, "with no outer waters": -1.9}, "ωB97M-V_free_energy_above_the_first_search's_form_with_no_outer_waters_kJ_per_mol": {"[Sn(NH₃)₄]²⁺": 0.2, "NH₃": 0.0, "[Sn(NH₃)₅]²⁺": -2.5}}, "species": [{"species": "[Sn(NH₃)₄]²⁺", "spin": "singlet", "coordination_number": 4, "shape": "distorted seesaw", "bonds_to_the_centre": [{"donor": "NH₃", "B3LYP-D4_lengths_Å": [2.319, 2.32, 2.49, 2.49], "ωB97M-V_bond_orders": [0.46, 0.46, 0.34, 0.34]}], "ωB97M-V_charges_e": {"Sn": 1.06, "NH₃, on average": 0.24}, "most_positive_proton": {"on": "N", "ωB97M-V_charge_e": 0.35, "B3LYP-D4_bond_length_Å": 1.025}, "ωB97M-V_levels_eV": {"highest filled": -9.264, "lowest empty": 0.669}, "ωB97M-V_dipole_D": 8.3, "ωB97M-V_SMD_solvation_energy_kJ_per_mol": -862.9, "CCSD_T1_diagnostic": 0.0112, "B3LYP-D4_zero_point_energy_kJ_per_mol": 398.5, "symmetry_number": 2, "searched": {"relaxations by the learned potential": 440, "constitutions ranked by DFT": 7, "forms that DFT began to relax": 11}, "its_clusters_with_outer_waters": [{"hydrogen_bonds_given_to_the_outer_waters": 6, "hydrogen_bonds_taken_from_them": 0, "ωB97M-V_charge_on_them_e": 0.21, "B3LYP-D4_bonds_to_the_centre_Å": {"NH₃": [2.273, 2.289, 2.472, 2.528]}, "ωB97M-V_chemical_potential_less_that_with_no_outer_waters_kJ_per_mol": 16.2}]}, {"species": "NH₃", "spin": "singlet", "most_positive_proton": {"on": "N", "ωB97M-V_charge_e": 0.304, "B3LYP-D4_bond_length_Å": 1.023}, "ωB97M-V_most_negative_donor's_charge_e": -0.91, "ωB97M-V_levels_eV": {"highest filled": -10.225, "lowest empty": 1.528}, "ωB97M-V_dipole_D": 2.06, "ωB97M-V_SMD_solvation_energy_kJ_per_mol": -13.8, "CCSD_T1_diagnostic": 0.0081, "B3LYP-D4_zero_point_energy_kJ_per_mol": 88.7, "symmetry_number": 3, "searched": {"relaxations by the learned potential": 88, "constitutions ranked by DFT": 1, "forms that DFT began to relax": 1}, "its_clusters_with_outer_waters": [{"hydrogen_bonds_given_to_the_outer_waters": 0, "hydrogen_bonds_taken_from_them": 1, "ωB97M-V_charge_on_them_e": -0.11, "ωB97M-V_chemical_potential_less_that_with_no_outer_waters_kJ_per_mol": 13.4}, {"hydrogen_bonds_given_to_the_outer_waters": 0, "hydrogen_bonds_taken_from_them": 1, "ωB97M-V_charge_on_them_e": -0.12, "ωB97M-V_chemical_potential_less_that_with_no_outer_waters_kJ_per_mol": 7.4}, {"hydrogen_bonds_given_to_the_outer_waters": 1, "hydrogen_bonds_taken_from_them": 1, "ωB97M-V_charge_on_them_e": -0.1, "ωB97M-V_chemical_potential_less_that_with_no_outer_waters_kJ_per_mol": 12.0}]}, {"species": "[Sn(NH₃)₅]²⁺", "spin": "singlet", "coordination_number": 5, "shape": "irregular, and nearest to square pyramidal", "bonds_to_the_centre": [{"donor": "NH₃", "B3LYP-D4_lengths_Å": [2.339, 2.497, 2.5, 2.585, 2.589], "ωB97M-V_bond_orders": [0.42, 0.34, 0.34, 0.3, 0.29]}], "ωB97M-V_charges_e": {"Sn": 1.0, "NH₃, on average": 0.2}, "most_positive_proton": {"on": "N", "ωB97M-V_charge_e": 0.343, "B3LYP-D4_bond_length_Å": 1.024}, "ωB97M-V_levels_eV": {"highest filled": -8.542, "lowest empty": 0.662}, "ωB97M-V_dipole_D": 7.39, "ωB97M-V_SMD_solvation_energy_kJ_per_mol": -803.2, "CCSD_T1_diagnostic": 0.0112, "B3LYP-D4_zero_point_energy_kJ_per_mol": 491.4, "symmetry_number": 4, "searched": {"relaxations by the learned potential": 440, "constitutions ranked by DFT": 4, "forms that DFT began to relax": 5}, "B3LYP-D4_harmonic_wavenumbers_cm⁻¹": "25 52 67 84 93 97 116 123 133 136 153 157 209 220 244 249 330 420 422 445 455 477 500 513 516 659 665 1128 1131 1160 1164 1249 1581 1583 1584 1584 1585 1586 1588 1588 1593 1600 3444 3445 3446 3446 3449 3562 3564 3565 3566 3567 3567 3567 3568 3572 3572", "B3LYP-D4_atoms_Å": "Sn 0.000 0.000 0.000; N -0.231 -2.389 -0.973; H 0.473 -2.521 -1.703; H -0.062 -3.108 -0.264; H -1.141 -2.591 -1.394; N -0.969 1.997 1.143; H -0.459 2.836 0.853; H -1.958 2.163 0.935; H -0.883 1.936 2.162; N 0.617 -0.764 2.391; H 1.542 -0.397 2.629; H -0.026 -0.451 3.123; H 0.677 -1.784 2.461; N -1.694 0.625 -1.730; H -1.974 -0.183 -2.294; H -2.551 1.040 -1.354; H -1.289 1.309 -2.374; N -1.965 -0.881 0.911; H -1.791 -1.801 1.327; H -2.702 -1.011 0.212; H -2.360 -0.294 1.652", "its_clusters_with_outer_waters": [{"hydrogen_bonds_given_to_the_outer_waters": 7, "hydrogen_bonds_taken_from_them": 0, "ωB97M-V_charge_on_them_e": 0.19, "B3LYP-D4_bonds_to_the_centre_Å": {"NH₃": [2.317, 2.491, 2.516, 2.528, 2.595]}, "ωB97M-V_chemical_potential_less_that_with_no_outer_waters_kJ_per_mol": 8.7}], "the_first_cluster's_B3LYP-D4_atoms_Å": "Sn 0.000 0.000 0.000; N 0.347 -2.191 -1.133; H 1.333 -2.392 -1.310; H -0.034 -2.950 -0.556; H -0.146 -2.212 -2.032; N -1.609 1.616 1.239; H -1.095 2.356 1.721; H -2.277 2.068 0.611; H -2.148 1.101 1.942; N -0.193 -1.392 2.088; H 0.658 -1.314 2.649; H -0.979 -1.093 2.671; H -0.333 -2.382 1.864; N -0.784 0.738 -2.288; H -1.083 -0.061 -2.855; H -1.563 1.397 -2.249; H -0.023 1.204 -2.786; N -2.136 -0.874 -0.198; H -2.209 -1.644 -0.864; H -2.797 -0.151 -0.514; H -2.491 -1.228 0.691; O -4.153 1.189 -0.975; H -4.607 0.959 -0.133; H -4.642 0.725 -1.693; O -4.135 -2.532 -2.185; H -4.631 -1.753 -2.547; H -4.548 -3.308 -2.594; O -3.303 0.181 -4.903; H -2.933 1.082 -4.738; H -2.670 -0.457 -4.510; O -5.228 -0.218 -3.088; H -6.123 -0.131 -3.449; H -4.596 -0.016 -3.835; O -3.156 -0.494 3.088; H -3.225 -1.464 2.907; H -3.331 -0.394 4.036; O -2.490 2.793 -4.495; H -2.620 3.046 -3.547; H -1.543 2.917 -4.658; O -2.965 3.443 -1.857; H -3.410 2.651 -1.459; H -2.163 3.575 -1.330; O -5.185 0.239 1.385; H -5.951 0.595 1.860; H -4.491 0.070 2.070; O -5.233 -2.402 0.410; H -5.296 -1.451 0.649; H -4.827 -2.431 -0.485; O -3.375 -3.103 2.211; H -3.748 -3.746 2.834; H -4.096 -2.923 1.544; O -1.189 -4.049 0.796; H -1.991 -3.782 1.305; H -1.033 -4.974 1.039; O -1.797 -1.860 -3.582; H -1.562 -2.558 -4.212; H -2.582 -2.204 -3.095"}], "run_times": ["a search by a learned potential (OrbMol-v2, with a cheap continuum), with single points by B3LYP-D4 in C-PCM water in PySCF, 4 runs (20 to 24 atoms): 138 to 238 s each on 16 vCPUs (AMD EPYC).", "relaxation of the likeliest forms by B3LYP-D4 in C-PCM water, in PySCF, 6 runs (20 to 23 atoms): 76 to 738 s each on 8 vCPUs (AMD EPYC, Intel Xeon).", "a search by a learned potential (OrbMol-v2, with a cheap continuum), with single points and forces by B3LYP-D4 in C-PCM water in PySCF, 4 runs (23 to 24 atoms): 99 to 306 s each on 16 vCPUs (AMD EPYC, Intel Xeon).", "a search by a learned potential (OrbMol-v2, with a cheap continuum), with single points by B3LYP-D4 in C-PCM water in PySCF, 3 runs (3 to 4 atoms): 18 to 32 s each on 8 vCPUs (AMD EPYC, Intel Xeon).", "relaxation of the likeliest forms by B3LYP-D4 in C-PCM water, in PySCF, 3 runs (3 to 4 atoms): 17 to 25 s each on 4 vCPUs (AMD EPYC).", "vibrations by B3LYP-D4 in C-PCM water, in PySCF, 3 runs (3 to 4 atoms): 5 to 12 s each on 4 vCPUs (AMD EPYC).", "def2-TZVPD single points in PySCF, in four functionals in SMD water, and in ωB97M-V also in C-PCM and a vacuum, 9 runs (3 to 21 atoms): 11 to 445 s each on 4 vCPUs (AMD EPYC, Intel Xeon).", "vibrations by B3LYP-D4 in C-PCM water, in PySCF, 4 runs (17 to 21 atoms): 123 to 324 s each on 16 vCPUs (AMD EPYC).", "a search for forms with more bound waters by a learned potential (OrbMol-v2, with a cheap continuum), with single points by B3LYP-D4 in C-PCM water in PySCF, 2 runs (20 atoms): 24 to 48 s each on 8 vCPUs (AMD EPYC, Intel Xeon).", "a search of outer waters by a learned potential (OrbMol-v2, with a cheap continuum), 10 runs (40 to 57 atoms): 503 to 1,473 s each on 32 vCPUs (AMD EPYC, Intel Xeon).", "relaxation with outer waters by B3LYP-D4 in C-PCM water, in PySCF, 10 runs (40 to 57 atoms): 252 to 1,153 s each on 16 vCPUs (AMD EPYC, Intel Xeon).", "def2-TZVPD single points in PySCF, in three functionals in SMD water, 6 runs (53 to 57 atoms): 869 to 1,247 s each on 16 vCPUs (AMD EPYC, Intel Xeon).", "vibrations with outer waters by B3LYP-D4 in C-PCM water, in PySCF, 12 runs (40 to 57 atoms): 763 to 2,109 s each on 32 vCPUs (AMD EPYC).", "def2-TZVPD single points in PySCF, in three functionals in SMD water, 4 runs (40 atoms): 647 to 699 s each on 8 vCPUs (AMD EPYC)."]}